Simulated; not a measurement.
{"formula": "SrAgIn3", "space_group": "Cmcm", "property": "Bader charges", "method": {"name": "r²SCAN, with Bader's analysis of the density", "program": "our DFT code", "known_error": "In our tests on over 100 crystals, our DFT code's and VASP's mean charges of an element differed by 0.01 e in the median, and by about 0.3 e at most, in perchlorates, where our DFT code's match a calculation with all the electrons."}, "notes": ["Sites are numbered by element in the order of the structure's list, and are given only where an element's atoms differ by 0.05 e or more.", "A Bader charge is not an oxidation state: in a salt it's usually smaller, and in an alloy it also counts how the atoms share the space.", "Our own script averages the atoms' charges, and gives any maximum of the density on a bond between two like atoms of a non-metal or metalloid to those atoms.", "Electrons between the atoms, as in an electride, count as an atom's unless the density has a maximum there."], "structure": {"cell": {"a": 6.564, "b": 12.453, "c": 6.537}, "sites": [["Sr", "4c", 0, 0.2484, 0.25], ["Ag", "4c", 0, 0.6369, 0.25], ["In", "4c", 0, 0.8541, 0.25], ["In", "8e", 0.2579, 0, 0]], "relaxed_in": "r²SCAN", "starting_structure": "a calculated one from the Alexandria database"}, "values": {"mean_charges_e": {"Sr": 1.41, "Ag": -0.75, "In": -0.22}, "charges_of_unlike_sites_e": {"In1": -0.45, "In2": -0.1}, "mean_basin_volumes_Å3": {"Sr": 21.6, "Ag": 27.2, "In": 28.3}}, "ground_state": {"method": "r²SCAN", "program": "our DFT code", "energy_above_hull_meV_per_atom": 0, "magnetic_order": "none"}, "run_times": {"this_property": ["Our DFT code, r²SCAN single point with Bader charges (10 atoms, 320 k-points): 37 s on 4 vCPUs (AMD EPYC)."]}}